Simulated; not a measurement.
{"material": "Ni₂Ga₃ on 4H-SiC(0001)", "family": "contacts to silicon carbide", "design": {"semiconductor": "4H-SiC", "face": "(0001)", "contact": "Ni2Ga3"}, "name": "Ni₂Ga₃ on 4H-SiC(0001)", "semiconductor": "4H-SiC", "semiconductor_face": "(0001)", "contact": "Ni2Ga3", "contact_structure": "relaxed from COD 7221118", "contact_space_group": "P-3m1", "spin": "none, so any magnetic order is left out", "terminating_element": null, "segregated_element": null, "method": "Periodic cells of alternating semiconductor and contact, each with two interfaces and its own orientation of the contact, which takes the strain. The learned potential PET-MAD chose each cell's endings and arrangement. Our DFT code then relaxed all but the semiconductor's middle in r²SCAN (PAW, 480 eV). A barrier joins r²SCAN's Fermi level to the bulk's HSE06 band edges through the electrostatic potential in that middle, with spin–orbit coupling in the valence edge. It is the named face's, and the interface energy is the mean of that face's and the opposite one's. The interface energy is against the bulk semiconductor and the strained contact, whose strain energy is the learned potential's, at the chemical potentials given, which are in the middle of any range that is left free, and against the pure element for any added atoms. That with no reservoir has each cell at the potentials that favour it least, of those that the two crystals allow. A relaxation has settled once its forces are under 0.12 eV/Å and the next step promises under 0.03 eV, or once they are under 0.35 eV/Å and two steps have gained under 0.03 eV.", "check_against_measurements": {"summary": "This method failed its comparison with measurements on such contacts. Against 8 published barriers of cleanly laid or reacted contacts on bare 6H-SiC, it was 0.39 eV off (root mean square), and 0.18 eV too high on average. Seven more, on oxygen-covered 3C-SiC, were 0.71 eV too low. Over all 15, the difference between two contacts was 0.51 eV off, which is worse than the 0.41 eV of predicting none, and had the right sign in only 12 of 23 pairs that differ by 0.2 eV or more. Most compounds, and interface energies, are unchecked. The calculated gaps are 0.11 to 0.14 eV under the measured ones in Hara's thesis (Kyoto University). So these values are this method's, and aren't known to be a real contact's.", "properties": {}}, "notes": ["with one cell, the barrier is that of the arrangement found, and another search could give a different one", "on this polar face the barrier is rough, as the potential's slope in the semiconductor's middle is followed in a straight line to the face", "every interface is clean and at 0 K; the search lets the outer 3 to 4 Å of each crystal mix, which for a reactive metal can take up most or all of the contact, as that may be only 11 Å thick", "the search is short and can miss the lowest arrangement, and the barriers have no image lowering or band bending", "the k-mesh is shifted to leave out the zone's centre, so states at a band's very edge aren't sampled; a negative barrier means that the Fermi level lies in the band, and its size is rough", "VASP supplied the band edges' small steps from the k-mesh to the true extrema, and the spin–orbit shift", "the search could add or remove outer atoms, so the element that meets the contact needn't be the one that usually ends this face"], "electron_barrier_eV": 1.24, "hole_barrier_eV": 1.9, "hse06_band_gap_eV": 3.14, "interface_energy_J_per_m2": 2.09, "interface_energy_with_no_reservoir_J_per_m2": 2.84, "values_are": "means over the cells", "cells_without_a_result": 0, "barrier_standard_error_eV": 0.27, "barrier_standard_error_is": "from the 0.27 eV by which such a contact's cells usually scatter", "chemical_potentials_against_the_elements_eV": {"Si": -0.36, "C": -0.36, "Ni": -0.53, "Ga": -0.35}, "cells": [{"contact_face": "(0001)", "contact_strains_percent": [1.2, 1.2], "area_angstrom2": 57.4, "formula": "C63Ga28Ni24Si70", "electron_barrier_eV": 1.24, "hole_barrier_eV": 1.9, "interface_energy_J_per_m2": 2.09, "rough_electron_barrier_at_the_opposite_face_eV": 1.45, "k_mesh": [4, 4, 1], "largest_force_eV_per_angstrom": 0.097, "relaxation_settled": true, "thickest_mixed_layer_angstrom": 0.0, "contact_atoms": 52, "contact_atoms_over_3.6_angstrom_from_the_semiconductors": 28, "structure_from_the_learned_potential": {"lattice_angstrom": [[-1.538, 7.991, 0.0], [-6.152, -5.327, 0.0], [-0.767, 2.229, 36.814]], "species": ["Ga", "Ga", "Ga", "Ga", "Ni", "Ni", "Ni", "Ni", "Ga", "Ga", "Ga", "Ga", "Ni", "Ni", "Ni", "Ni", "Si", "Si", "Si", "Si", "Si", "Si", "Si", "C", "C", "C", "C", "C", "C", "C", "Si", "Si", "Si", "Si", "Si", "Si", "Si", "C", "C", "C", "C", "C", "C", "C", "Si", "Si", "Si", "Si", "Si", "Si", "Si", "C", "C", "C", "C", "C", "C", "C", "Si", "Si", "Si", "Si", "Si", "Si", "Si", "C", "C", "C", "C", "C", "C", "C", "Si", "Si", "Si", "Si", "Si", "Si", "Si", "C", "C", "C", "C", "C", "C", "C", "Si", "Si", "Si", "Si", "Si", "Si", "Si", "C", "C", "C", "C", "C", "C", "C", "Si", "Si", "Si", "Si", "Si", "Si", "Si", "C", "C", "C", "C", "C", "C", "C", "Si", "Si", "Si", "Si", "Si", "Si", "Si", "C", "C", "C", "C", "C", "C", "C", "Si", "Si", "Si", "Si", "Si", "Si", "Si", "C", "C", "C", "C", "C", "C", "C", "Si", "Si", "Si", "Si", "Si", "Si", "Si", "Ni", "Ni", "Ni", "Ni", "Ga", "Ga", "Ga", "Ga", "Ni", "Ni", "Ni", "Ni", "Ga", "Ga", "Ga", "Ga", "Ga", "Ga", "Ga", "Ga", "Ni", "Ni", "Ni", "Ni", "Ga", "Ga", "Ga", "Ga", "Ni", "Ni", "Ni", "Ni", "Ga", "Ga", "Ga", "Ga"], "cartesian_positions_angstrom": [[-6.148, 1.771, -16.11], [-2.284, 0.443, -16.112], [-5.4, -2.206, -16.123], [-3.087, 4.4, -16.114], [-1.538, 2.659, -15.104], [-4.659, -0.045, -15.085], [-2.318, 6.715, -15.07], [-5.327, 3.972, -15.082], [-3.076, -1.782, -14.574], [-7.058, -0.376, -14.524], [-3.842, 2.057, -14.515], [-6.019, -4.361, -14.521], [-5.672, -2.057, -13.648], [-2.018, 0.607, -13.644], [-3.078, 4.103, -13.646], [-6.153, 1.772, -13.612], [-1.538, 2.659, -12.555], [-4.837, 3.155, -12.327], [-1.855, 7.55, -12.327], [-5.617, -0.061, -12.328], [-3.234, 5.625, -12.108], [-3.261, -0.281, -12.105], [-4.278, -2.68, -12.108], [-1.539, 2.662, -10.562], [-4.618, 2.7, -10.448], [-0.035, -0.024, -10.449], [-6.118, -0.021, -10.449], [-3.094, 5.328, -10.276], [-3.072, -0.017, -10.274], [-4.604, -2.653, -10.275], [-6.154, 1.773, -9.843], [-3.076, 1.798, -9.84], [-1.52, 4.426, -9.841], [-6.173, -3.565, -9.841], [-1.535, -0.886, -9.68], [-4.614, 4.431, -9.68], [-4.621, -0.888, -9.68], [-6.152, 1.774, -7.926], [-3.073, 1.795, -7.919], [-1.522, 4.424, -7.919], [-6.172, -3.561, -7.919], [-4.617, 4.431, -7.822], [-1.533, -0.889, -7.822], [-4.619, -0.884, -7.822], [-6.17, 3.542, -7.254], [-4.611, 0.905, -7.254], [-1.523, 6.202, -7.255], [-1.547, 0.897, -7.245], [-3.062, 3.551, -7.245], [-6.157, -1.79, -7.244], [-3.077, -1.778, -7.207], [-1.542, 0.892, -5.35], [-3.069, 3.553, -5.35], [-6.153, -1.782, -5.35], [-1.53, 6.207, -5.356], [-3.076, -1.777, -5.329], [-4.612, 0.898, -5.355], [-6.162, 3.548, -5.356], [-6.156, -3.554, -4.722], [-1.535, 4.436, -4.722], [-4.616, -0.884, -4.726], [-6.152, 1.775, -4.725], [-1.533, -0.889, -4.726], [-3.075, 1.779, -4.722], [-4.616, 4.434, -4.726], [-6.152, -3.552, -2.836], [-1.538, 4.44, -2.836], [-4.614, -0.888, -2.836], [-6.152, 1.776, -2.836], [-1.538, -0.888, -2.836], [-3.076, 1.776, -2.836], [-4.614, 4.44, -2.836], [-4.614, -2.664, -2.205], [-6.152, 0.0, -2.205], [-3.076, 0.0, -2.205], [-4.614, 2.664, -2.205], [0.0, 0.0, -2.205], [-1.538, 2.664, -2.205], [-3.076, 5.327, -2.205], [-4.614, -2.664, -0.312], [-6.152, 0.0, -0.312], [-3.076, 0.0, -0.312], [-4.614, 2.664, -0.312], [0.0, 0.0, -0.312], [-1.538, 2.664, -0.312], [-3.076, 5.327, -0.312], [-6.152, -3.552, 0.312], [-1.538, 4.44, 0.312], [-4.614, -0.888, 0.312], [-6.152, 1.776, 0.312], [-1.538, -0.888, 0.312], [-3.076, 1.776, 0.312], [-4.614, 4.44, 0.312], [-6.152, -3.552, 2.199], [-1.538, 4.44, 2.199], [-4.614, -0.888, 2.199], [-6.152, 1.776, 2.199], [-1.538, -0.888, 2.199], [-3.076, 1.776, 2.199], [-4.614, 4.44, 2.199], [-1.538, 0.888, 2.83], [-3.076, 3.552, 2.83], [-6.152, -1.776, 2.83], [-1.538, 6.215, 2.83], [-3.076, -1.776, 2.83], [-4.614, 0.888, 2.83], [-6.152, 3.552, 2.83], [-1.538, 0.889, 4.735], [-3.082, 3.555, 4.732], [-6.157, -1.773, 4.728], [-1.533, 6.221, 4.728], [-3.074, -1.782, 4.732], [-4.612, 0.884, 4.727], [-6.145, 3.558, 4.732], [-6.146, -3.547, 5.344], [-1.548, 4.446, 5.342], [-4.612, -0.898, 5.342], [-6.142, 1.784, 5.342], [-1.538, -0.893, 5.345], [-3.081, 1.78, 5.345], [-4.613, 4.441, 5.374], [-4.611, -0.906, 7.236], [-1.555, 4.449, 7.235], [-6.135, 1.789, 7.236], [-6.144, -3.547, 7.238], [-1.538, -0.894, 7.239], [-3.082, 1.782, 7.239], [-4.613, 4.441, 7.309], [-6.151, 0.002, 7.803], [-1.536, 2.663, 7.838], [-3.074, 0.004, 7.84], [-7.692, 2.666, 7.84], [-3.075, 5.342, 7.916], [-4.601, 2.659, 7.916], [-4.625, -2.669, 7.915], [-6.153, 0.001, 9.673], [-1.526, 2.667, 9.706], [-1.544, 7.979, 9.708], [-3.086, 0.013, 9.708], [-3.088, 5.367, 9.9], [-4.578, 2.655, 9.899], [-4.645, -2.69, 9.898], [-1.478, 4.413, 10.306], [-4.622, -0.82, 10.306], [-6.207, 1.736, 10.308], [-2.979, 1.737, 10.478], [-6.236, -3.615, 10.477], [-1.552, -0.781, 10.48], [-4.617, 4.442, 10.518], [-2.46, 5.028, 12.137], [-5.181, 2.3, 12.134], [-4.642, -1.971, 12.144], [-1.534, 0.895, 12.231], [-3.85, 0.334, 12.786], [-0.861, 3.184, 12.785], [-1.426, 7.162, 12.789], [-4.609, 4.446, 13.1], [-6.145, 0.01, 13.384], [-5.432, -3.965, 13.469], [-2.258, -1.289, 13.467], [-3.062, 2.614, 13.469], [-5.369, 2.202, 14.514], [-2.288, 4.907, 14.514], [-4.636, -1.768, 14.519], [-1.534, 0.891, 14.581], [-3.056, 2.667, 15.881], [-6.148, 0.005, 15.845], [-2.31, -1.315, 15.88], [-5.387, -4.007, 15.884], [-1.533, 0.892, 16.964], [-4.614, -1.767, 16.91], [-2.297, 4.889, 16.901], [-5.381, 2.221, 16.908], [-3.842, 0.45, 17.605], [-0.765, 3.11, 17.609], [-4.61, 4.446, 17.586], [-1.535, 7.106, 17.61], [-3.076, 2.672, 18.293], [-6.146, 0.005, 18.275], [-2.308, -1.328, 18.293], [-5.373, -3.99, 18.301], [-1.54, 0.876, 19.353], [-4.622, -1.764, 19.328], [-2.308, 4.885, 19.31], [-5.367, 2.23, 19.327]]}, "structure_relaxed_in_r2scan": {"lattice_angstrom": [[-1.538, 7.991, 0.0], [-6.152, -5.327, 0.0], [-0.739, 2.256, 36.92]], "species": ["Ga", "Ga", "Ga", "Ga", "Ni", "Ni", "Ni", "Ni", "Ga", "Ga", "Ga", "Ga", "Ni", "Ni", "Ni", "Ni", "Si", "Si", "Si", "Si", "Si", "Si", "Si", "C", "C", "C", "C", "C", "C", "C", "Si", "Si", "Si", "Si", "Si", "Si", "Si", "C", "C", "C", "C", "C", "C", "C", "Si", "Si", "Si", "Si", "Si", "Si", "Si", "C", "C", "C", "C", "C", "C", "C", "Si", "Si", "Si", "Si", "Si", "Si", "Si", "C", "C", "C", "C", "C", "C", "C", "Si", "Si", "Si", "Si", "Si", "Si", "Si", "C", "C", "C", "C", "C", "C", "C", "Si", "Si", "Si", "Si", "Si", "Si", "Si", "C", "C", "C", "C", "C", "C", "C", "Si", "Si", "Si", "Si", "Si", "Si", "Si", "C", "C", "C", "C", "C", "C", "C", "Si", "Si", "Si", "Si", "Si", "Si", "Si", "C", "C", "C", "C", "C", "C", "C", "Si", "Si", "Si", "Si", "Si", "Si", "Si", "C", "C", "C", "C", "C", "C", "C", "Si", "Si", "Si", "Si", "Si", "Si", "Si", "Ni", "Ni", "Ni", "Ni", "Ga", "Ga", "Ga", "Ga", "Ni", "Ni", "Ni", "Ni", "Ga", "Ga", "Ga", "Ga", "Ga", "Ga", "Ga", "Ga", "Ni", "Ni", "Ni", "Ni", "Ga", "Ga", "Ga", "Ga", "Ni", "Ni", "Ni", "Ni", "Ga", "Ga", "Ga", "Ga"], "cartesian_positions_angstrom": [[-6.166, 1.76, -16.12], [-2.316, 0.435, -16.109], [-5.412, -2.217, -16.126], [-3.095, 4.389, -16.118], [-1.541, 2.654, -15.122], [-4.733, -0.059, -15.118], [-2.335, 6.74, -15.104], [-5.309, 3.936, -15.11], [-3.106, -1.788, -14.575], [-7.088, -0.362, -14.506], [-3.852, 2.018, -14.47], [-6.0, -4.371, -14.505], [-5.708, -2.061, -13.64], [-1.989, 0.649, -13.625], [-3.068, 4.074, -13.64], [-6.15, 1.77, -13.605], [-1.538, 2.658, -12.532], [-4.846, 3.17, -12.321], [-1.861, 7.549, -12.317], [-5.594, -0.068, -12.326], [-3.205, 5.612, -12.11], [-3.241, -0.262, -12.103], [-4.296, -2.674, -12.106], [-1.537, 2.664, -10.551], [-4.617, 2.704, -10.449], [-0.031, -0.021, -10.444], [-6.112, -0.018, -10.45], [-3.095, 5.33, -10.275], [-3.065, -0.019, -10.271], [-4.599, -2.644, -10.273], [-6.151, 1.775, -9.842], [-3.074, 1.798, -9.836], [-1.518, 4.429, -9.837], [-6.169, -3.56, -9.835], [-1.528, -0.884, -9.677], [-4.613, 4.433, -9.679], [-4.618, -0.881, -9.676], [-6.15, 1.776, -7.923], [-3.071, 1.795, -7.914], [-1.523, 4.428, -7.914], [-6.168, -3.555, -7.914], [-4.616, 4.433, -7.822], [-1.53, -0.886, -7.82], [-4.617, -0.88, -7.82], [-6.168, 3.545, -7.255], [-4.61, 0.908, -7.254], [-1.522, 6.205, -7.254], [-1.543, 0.9, -7.245], [-3.063, 3.552, -7.245], [-6.157, -1.785, -7.244], [-3.075, -1.775, -7.21], [-1.541, 0.893, -5.349], [-3.069, 3.553, -5.35], [-6.153, -1.78, -5.349], [-1.528, 6.208, -5.355], [-3.075, -1.775, -5.33], [-4.611, 0.9, -5.355], [-6.162, 3.548, -5.356], [-6.155, -3.552, -4.722], [-1.535, 4.437, -4.722], [-4.615, -0.883, -4.726], [-6.151, 1.776, -4.725], [-1.532, -0.888, -4.726], [-3.074, 1.78, -4.722], [-4.616, 4.436, -4.726], [-6.152, -3.552, -2.836], [-1.538, 4.44, -2.836], [-4.614, -0.888, -2.836], [-6.152, 1.776, -2.836], [-1.538, -0.888, -2.836], [-3.076, 1.776, -2.836], [-4.614, 4.44, -2.836], [-4.614, -2.664, -2.205], [-6.152, 0.0, -2.205], [-3.076, 0.0, -2.205], [-4.614, 2.664, -2.205], [0.0, 0.0, -2.205], [-1.538, 2.664, -2.205], [-3.076, 5.327, -2.205], [-4.614, -2.664, -0.312], [-6.152, 0.0, -0.312], [-3.076, 0.0, -0.312], [-4.614, 2.664, -0.312], [0.0, 0.0, -0.312], [-1.538, 2.664, -0.312], [-3.076, 5.327, -0.312], [-6.152, -3.552, 0.312], [-1.538, 4.44, 0.312], [-4.614, -0.888, 0.312], [-6.152, 1.776, 0.312], [-1.538, -0.888, 0.312], [-3.076, 1.776, 0.312], [-4.614, 4.44, 0.312], [-6.152, -3.552, 2.199], [-1.538, 4.44, 2.199], [-4.614, -0.888, 2.199], [-6.152, 1.776, 2.199], [-1.538, -0.888, 2.199], [-3.076, 1.776, 2.199], [-4.614, 4.44, 2.199], [-1.538, 0.888, 2.83], [-3.076, 3.552, 2.83], [-6.152, -1.776, 2.83], [-1.538, 6.215, 2.83], [-3.076, -1.776, 2.83], [-4.614, 0.888, 2.83], [-6.152, 3.552, 2.83], [-1.543, 0.884, 4.726], [-3.083, 3.549, 4.727], [-6.16, -1.777, 4.722], [-1.538, 6.217, 4.724], [-3.077, -1.785, 4.727], [-4.615, 0.881, 4.722], [-6.151, 3.553, 4.727], [-6.156, -3.553, 5.339], [-1.549, 4.442, 5.342], [-4.617, -0.899, 5.34], [-6.146, 1.776, 5.342], [-1.542, -0.894, 5.343], [-3.083, 1.773, 5.345], [-4.615, 4.435, 5.364], [-4.62, -0.908, 7.224], [-1.556, 4.444, 7.23], [-6.142, 1.775, 7.229], [-6.161, -3.558, 7.222], [-1.546, -0.895, 7.232], [-3.086, 1.769, 7.236], [-4.617, 4.431, 7.28], [-6.155, -0.008, 7.829], [-1.545, 2.661, 7.842], [-3.087, -0.009, 7.85], [-7.694, 2.655, 7.836], [-3.083, 5.338, 7.898], [-4.608, 2.649, 7.9], [-4.636, -2.681, 7.88], [-6.159, -0.013, 9.702], [-1.545, 2.671, 9.714], [-1.539, 7.971, 9.703], [-3.106, -0.009, 9.724], [-3.1, 5.366, 9.853], [-4.585, 2.646, 9.864], [-4.663, -2.706, 9.801], [-1.512, 4.423, 10.336], [-4.637, -0.878, 10.352], [-6.199, 1.733, 10.332], [-3.0, 1.73, 10.468], [-6.232, -3.611, 10.446], [-1.552, -0.791, 10.465], [-4.645, 4.448, 10.458], [-2.327, 4.993, 12.302], [-5.254, 2.26, 12.256], [-4.613, -1.813, 12.352], [-1.508, 0.898, 12.23], [-3.802, 0.373, 12.841], [-0.825, 3.18, 12.792], [-1.425, 7.183, 12.815], [-4.594, 4.467, 12.99], [-6.117, 0.033, 13.484], [-5.424, -3.911, 13.53], [-2.201, -1.297, 13.542], [-3.068, 2.616, 13.507], [-5.343, 2.257, 14.61], [-2.302, 4.914, 14.633], [-4.587, -1.767, 14.663], [-1.518, 0.915, 14.628], [-3.041, 2.667, 15.952], [-6.137, 0.027, 15.923], [-2.279, -1.288, 15.967], [-5.393, -3.987, 15.96], [-1.524, 0.902, 17.036], [-4.599, -1.757, 17.023], [-2.284, 4.888, 17.006], [-5.38, 2.239, 16.994], [-3.835, 0.466, 17.688], [-0.757, 3.12, 17.7], [-4.597, 4.461, 17.662], [-1.522, 7.114, 17.691], [-3.08, 2.684, 18.388], [-6.129, 0.012, 18.362], [-2.291, -1.3, 18.39], [-5.36, -3.969, 18.385], [-1.528, 0.899, 19.43], [-4.604, -1.756, 19.422], [-2.292, 4.896, 19.4], [-5.371, 2.24, 19.41]]}}], "notes_on_the_results": {"notes": ["the search could add or remove atoms at the chemical potentials given, as if from a reservoir, and the interface energy includes what that gained; had the two crystals been their only source, with pure elements left over, the same cells would give 2.84 J/m², or less if those elements reacted in turn"]}, "run_times": ["structure search with the learned potential PET-MAD (185 atoms): 1,020 s on 16 vCPUs (AMD EPYC).", "r²SCAN relaxation in our DFT code (185 atoms): 350 s on 16 vCPUs (Intel Xeon).", "r²SCAN single point in our DFT code (185 atoms): 864 s on 16 vCPUs (AMD EPYC)."]}